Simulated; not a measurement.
{"formula": "ZnCl2·3H2O", "space_group": "P-1", "property": "electric field gradients and quadrupole couplings", "method": {"name": "r²SCAN+rVV10", "program": "dft", "known_error": "In our tests on 74 crystals, 83 quadrupole couplings of various elements lay typically 10% from the measured ones, and within 25% four times in five, though small ones can be far off."}, "notes": ["The gradients are for atoms at rest. Vzz is the tensor's principal value of largest size. A coupling is the size of eQVzz/h, for the isotope's tabulated quadrupole moment Q (Stone, IAEA, INDC(NDS)-0833, 2021). A site's number counts its element's sites in the structure's order.", "Our tests had no ²H. Where water or a CH₃, NH₃ or NH₄ group turns, a measured coupling is an average, and can be far smaller.", "The remaining notes are on the crystal's structure and ground state.", "In a crystal of molecules, the gap in r²SCAN+rVV10 was typically 35 to 45% narrower than by G₀W₀ in our tests."], "caution": "Some of these results are doubtful; see the notes after them.", "values": {"sites": {"Zn1": {"Vzz_1e21_V_per_m2": 2.18, "asymmetry": 0.9, "isotope": "67Zn", "quadrupole_coupling_size_MHz": 6.42, "highest_NQR_line_MHz": 1.73}, "Zn2": {"Vzz_1e21_V_per_m2": -2.3, "asymmetry": 0.37, "isotope": "67Zn", "quadrupole_coupling_size_MHz": 6.78, "highest_NQR_line_MHz": 1.98}, "Zn3": {"Vzz_1e21_V_per_m2": 1.5, "asymmetry": 0.89, "isotope": "67Zn", "quadrupole_coupling_size_MHz": 4.42, "highest_NQR_line_MHz": 1.19}, "O1": {"Vzz_1e21_V_per_m2": -16.4, "asymmetry": 0.6, "isotope": "17O", "quadrupole_coupling_size_MHz": 10.1, "highest_NQR_line_MHz": 2.86}, "O2": {"Vzz_1e21_V_per_m2": -15.4, "asymmetry": 0.67, "isotope": "17O", "quadrupole_coupling_size_MHz": 9.51, "highest_NQR_line_MHz": 2.66}, "O3": {"Vzz_1e21_V_per_m2": -15.6, "asymmetry": 0.62, "isotope": "17O", "quadrupole_coupling_size_MHz": 9.67, "highest_NQR_line_MHz": 2.72}, "O4": {"Vzz_1e21_V_per_m2": -14.5, "asymmetry": 0.69, "isotope": "17O", "quadrupole_coupling_size_MHz": 8.98, "highest_NQR_line_MHz": 2.5}, "O5": {"Vzz_1e21_V_per_m2": -14.7, "asymmetry": 0.68, "isotope": "17O", "quadrupole_coupling_size_MHz": 9.1, "highest_NQR_line_MHz": 2.54}, "O6": {"Vzz_1e21_V_per_m2": -14.8, "asymmetry": 0.66, "isotope": "17O", "quadrupole_coupling_size_MHz": 9.16, "highest_NQR_line_MHz": 2.56}, "H1": {"Vzz_1e21_V_per_m2": 4.02, "asymmetry": 0.12, "isotope": "2H", "quadrupole_coupling_size_MHz": 0.278, "highest_NQR_line_MHz": 0.217}, "H2": {"Vzz_1e21_V_per_m2": 3.87, "asymmetry": 0.14, "isotope": "2H", "quadrupole_coupling_size_MHz": 0.268, "highest_NQR_line_MHz": 0.21}, "H3": {"Vzz_1e21_V_per_m2": 3.87, "asymmetry": 0.13, "isotope": "2H", "quadrupole_coupling_size_MHz": 0.267, "highest_NQR_line_MHz": 0.209}, "H4": {"Vzz_1e21_V_per_m2": 3.77, "asymmetry": 0.12, "isotope": "2H", "quadrupole_coupling_size_MHz": 0.261, "highest_NQR_line_MHz": 0.203}, "H5": {"Vzz_1e21_V_per_m2": 4.0, "asymmetry": 0.14, "isotope": "2H", "quadrupole_coupling_size_MHz": 0.276, "highest_NQR_line_MHz": 0.216}, "H6": {"Vzz_1e21_V_per_m2": 3.86, "asymmetry": 0.13, "isotope": "2H", "quadrupole_coupling_size_MHz": 0.267, "highest_NQR_line_MHz": 0.209}, "H7": {"Vzz_1e21_V_per_m2": 3.81, "asymmetry": 0.14, "isotope": "2H", "quadrupole_coupling_size_MHz": 0.264, "highest_NQR_line_MHz": 0.207}, "H8": {"Vzz_1e21_V_per_m2": 3.79, "asymmetry": 0.12, "isotope": "2H", "quadrupole_coupling_size_MHz": 0.262, "highest_NQR_line_MHz": 0.205}, "H9": {"Vzz_1e21_V_per_m2": 3.77, "asymmetry": 0.13, "isotope": "2H", "quadrupole_coupling_size_MHz": 0.261, "highest_NQR_line_MHz": 0.204}, "H10": {"Vzz_1e21_V_per_m2": 3.77, "asymmetry": 0.13, "isotope": "2H", "quadrupole_coupling_size_MHz": 0.261, "highest_NQR_line_MHz": 0.204}, "H11": {"Vzz_1e21_V_per_m2": 3.92, "asymmetry": 0.12, "isotope": "2H", "quadrupole_coupling_size_MHz": 0.271, "highest_NQR_line_MHz": 0.211}, "H12": {"Vzz_1e21_V_per_m2": 3.73, "asymmetry": 0.12, "isotope": "2H", "quadrupole_coupling_size_MHz": 0.258, "highest_NQR_line_MHz": 0.201}, "Cl1": {"Vzz_1e21_V_per_m2": 8.61, "asymmetry": 0.32, "Vzz_axis": "towards a neighbouring Zn", "isotope": "35Cl", "quadrupole_coupling_size_MHz": 17.0, "highest_NQR_line_MHz": 8.65}, "Cl2": {"Vzz_1e21_V_per_m2": 7.64, "asymmetry": 0.27, "Vzz_axis": "towards a neighbouring Zn", "isotope": "35Cl", "quadrupole_coupling_size_MHz": 15.1, "highest_NQR_line_MHz": 7.64}, "Cl3": {"Vzz_1e21_V_per_m2": 11.8, "asymmetry": 0.25, "Vzz_axis": "along its bonds to H and Zn", "isotope": "35Cl", "quadrupole_coupling_size_MHz": 23.3, "highest_NQR_line_MHz": 11.8}, "Cl4": {"Vzz_1e21_V_per_m2": 8.29, "asymmetry": 0.34, "Vzz_axis": "towards a neighbouring Zn", "isotope": "35Cl", "quadrupole_coupling_size_MHz": 16.4, "highest_NQR_line_MHz": 8.34}}}, "structure": {"cell": {"a": 6.298, "b": 6.513, "c": 14.021, "alpha": 91.69, "beta": 99.3, "gamma": 95.4}, "sites": [["Zn", "1a", 0, 0, 0], ["Zn", "1b", 0, 0, 0.5], ["Zn", "2i", 0.3789, 0.6018, 0.2589], ["O", "2i", 0.075, 0.7097, 0.4571], ["O", "2i", 0.0928, 0.0823, 0.8665], ["O", "2i", 0.0824, 0.7075, 0.9747], ["O", "2i", 0.1076, 0.9517, 0.6465], ["O", "2i", 0.3091, 0.1169, 0.4935], ["O", "2i", 0.3148, 0.0959, 0.0667], ["H", "2i", 0.0123, 0.9065, 0.1913], ["H", "2i", 0.0371, 0.6423, 0.393], ["H", "2i", 0.0781, 0.6619, 0.9077], ["H", "2i", 0.0519, 0.8269, 0.6746], ["H", "2i", 0.178, 0.6318, 0.496], ["H", "2i", 0.2049, 0.1961, 0.8671], ["H", "2i", 0.2114, 0.6601, 0.0119], ["H", "2i", 0.2642, 0.9618, 0.6656], ["H", "2i", 0.3613, 0.2434, 0.0728], ["H", "2i", 0.361, 0.0448, 0.1306], ["H", "2i", 0.3657, 0.0898, 0.4344], ["H", "2i", 0.3556, 0.26, 0.5153], ["Cl", "2i", 0.0319, 0.462, 0.2487], ["Cl", "2i", 0.379, 0.9517, 0.2816], ["Cl", "2i", 0.4206, 0.5337, 0.6168], ["Cl", "2i", 0.4958, 0.5667, 0.1158]], "relaxed_in": "r²SCAN+rVV10", "starting_structure": "a measured one from the Crystallography Open Database"}, "ground_state": {"method": "r²SCAN+rVV10", "program": "dft", "energy_above_hull_meV_per_atom": 0, "magnetic_order": "none"}, "notes_on_the_results": {"notes": ["By Löwdin's projections, Cl1's p orbital along the axis of Vzz holds 1.82 electrons, and the two across it 1.92 each on average; Cl3's p orbital along the axis of Vzz holds 1.79 electrons, and the two across it 1.95 each on average; Cl4's p orbital along the axis of Vzz holds 1.82 electrons, and the two across it 1.91 each on average. These counts move charge from anions to cations, so they compare only between sites with like neighbours, and to about 0.03 electron. In our tests an imbalance of under 0.2 electron followed the gradient poorly.", "Where the asymmetry is near 1, Vzz's sign and axis say little."]}, "run_times": {"this_property": ["r²SCAN+rVV10 single point with electric field gradients (48 atoms, 72 k-points): 29 s on 16 vCPUs (AMD EPYC).", "r²SCAN+rVV10 single point (48 atoms, 72 k-points): 34 s on 16 vCPUs (AMD EPYC).", "Together these used 17 vCPU-minutes."]}}